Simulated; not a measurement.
{"formula": "Ba5CaGa4", "space_group": "C2/m", "property": "plasma frequency and Fermi velocity", "method": {"name": "r²SCAN", "program": "The DFT code and BoltzTraP2 26.3.1", "known_error": "In our tests on 28 metals, its plasma frequencies missed the measured ones by 13% in the median and were mostly too high, most of all in the magnets Fe and FeSn, at 1.7 and 2.6 times the measured."}, "notes": ["BoltzTraP2 interpolated the bands from 1171 irreducible k-points. The sums over the Fermi surface are at 300 K, without spin–orbit coupling. The plasma frequency is Drude's, unscreened. All electrons are taken to have one mean free path λ, which isn't calculated. Correlations that make electrons heavier are left out.", "These are the figures of the magnetic order that is given, and can change much with that order."], "caution": "Some of these results are doubtful; see the notes after them.", "structure": {"cell": {"a": 21.5, "b": 4.55, "c": 8.964, "beta": 112.12}, "sites": [["Ba", "2a", 0, 0, 0], ["Ba", "4i", 0.3085, 0, 0.8994], ["Ba", "4i", 0.3543, 0, 0.4665], ["Ca", "2c", 0, 0, 0.5], ["Ga", "4i", 0.124, 0, 0.8106], ["Ga", "4i", 0.4541, 0, 0.2418]], "relaxed_in": "r²SCAN", "starting_structure": "a calculated one from the Alexandria database"}, "values": {"plasma_frequency_eV": 0.56, "rms_fermi_velocity_1e5_m_per_s": 1.55, "resistivity_times_mean_free_path_1e-16_ohm_m2": 256, "lowest_plasma_frequency_eV": 0.42, "highest_plasma_frequency_eV": 0.67, "resistivity_times_mean_free_path_along_best_axis_1e-16_ohm_m2": 191, "resistivity_times_mean_free_path_along_worst_axis_1e-16_ohm_m2": 427}, "ground_state": {"method": "r²SCAN", "program": "dft", "energy_above_hull_meV_per_atom": 57, "magnetic_order": "antiferromagnetic"}, "notes_on_the_results": {"notes": ["The plasma frequency is 0.67 eV at 3° from the normal to the bc plane, 0.57 along b and 0.42 at 3° from c, with a root mean square of 0.56. On their own k-mesh, these sums have 0.20 states per eV and atom at the Fermi level.", "The resistivity times λ is 191 × 10⁻¹⁶ Ω m² at 4° from the normal to the bc plane, 242 along b and 427 at 4° from c, with a harmonic mean of 256.", "In this method it has few carriers, whose number rests on a slight overlap of the bands, so these figures are only rough.", "The remaining notes are on the crystal's structure and ground state.", "Only some starts reach its moments, and DFT often gives such a metal moments that the real one lacks, so this one's may not be real."]}, "run_times": {"this_property": ["r²SCAN single point with band energies, 7 runs (10 atoms, 240 k-points, spin-polarised): from 93 s (bands at 58 k-points) to 4.2 min (bands at 1,171 k-points) on 16 vCPUs, summing to 17 min.", "BoltzTraP2, band interpolation and Boltzmann transport, 4 runs (10 atoms): from 3 s (12 bands, 58 irreducible k-points) to 9 s (14 bands, 1,171 irreducible k-points) on 4 vCPUs (AMD EPYC), summing to 20 s.", "Together these used 4.6 vCPU-hours."]}}